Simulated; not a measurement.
{"formula": "HfTiO4", "space_group": "P2/c", "property": "point defect", "of": {"defect": "N on O's site", "site": ["O", "4g", 0.2544, 0.4355, 0.9944]}, "method": {"name": "r²SCAN supercell at one k-point, searched from several starting structures in PBEsol, relaxed in VASP, given its energies by single points in our DFT code, corrected for its size, and set against HSE06's band edges", "program": "VASP 6.6.1 for the supercells' structures, with our DFT code for their energies, our DFT code for the band edges and the permittivity, and pydefect 0.10.1 for the correction", "known_error": "Twenty-four acceptors' levels were 0.26 eV from measured ones on average, and mostly too deep; formation energies were 0.5 eV off for Schottky and Frenkel pairs, nearly all in halides, and a like calculation of neutral oxygen vacancies was 0.8 eV off. All those tests but the oxygen vacancies' had VASP's energies for the supercells, and not our DFT code's. The cells weren't relaxed again in our DFT code, which would usually change the energies only slightly. A capture's relaxation and emission peak are more sensitive to that."}, "notes": ["No charge more positive than +3 was calculated, though it may reach one, so a level may be missing, and the formation energy too high. Only the nearest neighbours are listed, so longer bonds may be left out. In such a compound of Ti, HSE06's gap may be too wide as well as too narrow, and the levels' depths err with it. The edges' error also passes into the formation energies of charged states, and of those with a shallow or localised carrier.", "The remaining notes are on the crystal's structure and ground state.", "In a wide-gap oxide of Ti, V, Nb, Ta, Mo or W, the gap in r²SCAN is typically 0 to 15% below the measured edge of absorption, by our tests."], "values": {"host_band_gap_eV": 4.83, "stable_charges": null, "transition_levels": [{"charges": "+3/-1", "above_valence_band_eV": null, "below_conduction_band_eV": null}], "formation_energy_with_fermi_level_at_valence_band_top_eV": {"+3": null, "+2": null, "+1": null, "0": 2.87, "-1": 4.45}, "formation_energy_with_fermi_level_in_mid_gap_eV": 2.04, "growth_for_these_energies": {"favours_the_defect": "most", "chemical_potentials_from_elements_at_0_K_eV": {"N": -1.03, "O": -3.56}, "in_equilibrium_with": ["the phases into which the crystal would decompose, in its place", "N₂ gas at 1000 K and 1 bar", "solid TiO₂ from the Materials Project", "solid TiN from the Materials Project"]}, "capture_of_a_carrier": {"charge_before": 0, "captures": "electron", "zero_phonon_line_eV": 3.25, "relaxation_energy_eV": 1.19, "mean_phonon_energy_meV": 56, "huang_rhys_factor": 21.1, "classical_barrier_to_nonradiative_capture_eV": 0.89, "emission_peak_if_radiative_eV": 2.06, "emission_width_at_300_K_eV": 0.68}}, "structure": {"cell": {"a": 4.884, "b": 5.163, "c": 5.021, "beta": 97}, "sites": [["Hf", "2e", 0, 0.2369, 0.25], ["Ti", "2f", 0.5, 0.6971, 0.25], ["O", "4g", 0.2377, 0.0764, 0.5902], ["O", "4g", 0.2544, 0.4355, 0.9944]], "relaxed_in": "r²SCAN", "starting_structure": "a calculated one from the Alexandria database"}, "ground_state": {"method": "r²SCAN", "program": "our DFT code", "energy_above_hull_meV_per_atom": 17, "magnetic_order": "none"}, "notes_on_the_results": {"notes": ["Charges from +3 to −1 were calculated, in a supercell of 96 atoms whose images lie 10.3 Å apart. There, at one mean-value k-point, away from Γ, VASP relaxed 17 defect structures with PBEsol, and then, with r²SCAN, the best at each charge that the defect held. A relaxation stops, often at its first step in the second functional, once it is predicted to gain under 4 meV more in the first or 8 meV in the second, and that gain is counted. One that runs out of steps may have up to 50 meV left. The size correction (after Kumagai and Oba) uses a static permittivity of 19 to 44 by axis. Of two sites it is on the one that is lowest at a charge of −1, by 0.38 eV in PBEsol. Its other charges were started only there, and on another site its levels may differ.", "Aligned by the mean electrostatic potential, HSE06's valence-band top lies 0.69 eV below r²SCAN's, and its conduction-band bottom 0.63 eV above r²SCAN's, whose gap is 3.51 eV with the supercell's settings. These values leave out spin–orbit coupling, which hardly changes the ground state's gap. Unless it is said below, a deep level stays put while those edges move, so its depth changes by that edge's shift.", "The formation energies and levels are from single points in our DFT code with r²SCAN, at the same k-point, on the structures that VASP relaxed: the perfect cell's and the defect's at charges of +3, +2, +1, 0 and −1. The elements' energies are our DFT code's too, as the chemical potentials are. The structures, the spins, the orbitals that decide which states count and the relaxation that follows a capture are VASP's. So are r²SCAN's own gap and band edges above, and the energy by which the perfect crystal traps a carrier, which therefore compares only roughly with the energies here.", "At a charge of −1, it has 2 Ti at 1.90 to 2.00 Å and 2 Hf at 2.14 to 2.28 Å, where O had 2 Ti at 1.94 to 2.13 Å and 2 Hf at 2.15 to 2.35 Å. At a charge of +3, it has 2 O at 1.42 to 1.46 Å, 1 Ti at 2.06 Å and 1 Hf at 2.32 Å, where O had 2 Ti at 1.94 to 2.13 Å and 2 Hf at 2.15 to 2.35 Å (of which 1 Hf is now 3.43 Å away and 1 Ti is now 3.31 Å away), and lies 1.3 Å off the site.", "At a charge of +1 it or the atoms near it can rearrange, but the best such structure that was found didn't come out stable: it has 1 O at 1.49 Å, 2 Ti at 2.01 to 2.23 Å and 2 Hf at 2.21 to 2.47 Å, where O had 2 Ti at 1.94 to 2.13 Å and 2 Hf at 2.15 to 2.35 Å, and one O atom has moved 1.0 Å towards the defect's site.", "These energies put the crystal 17 meV per atom above its competing phases of other formulas, which is within the functional's error, so it is taken as level with them, which narrows the chemical potentials' range or fixes them.", "At a charge of 0 the defect can capture an electron from the conduction-band bottom, which frees 3.25 eV. The atoms then move, by 2.5 amu^½ Å in mass-weighted distance, and give 1.19 eV to phonons, so the emission peaks at 2.06 eV. Of that relaxation, 0.29 eV is the correction for the cell's size, mostly for the ions' polarisation beyond it. The motion and its forces are only those within the cell. By the forces that set off that motion, the phonons' mean energy is 56 meV, and so the Huang–Rhys factor is 21. That makes the band 0.61 eV wide at half its height in the cold, and 0.68 eV at 300 K. The two states' parabolas cross 0.89 eV up, which is the classical barrier to capture without light. Any error in HSE06's gap passes into these energies. This capture is at the level (0/−1), 1.58 eV above the valence-band top and 3.25 eV below the conduction-band bottom. That isn't among the levels above, since the state at a charge of 0 didn't come out stable. In that state, with one unpaired electron and 59% of the atoms' spin on one N, it has 2 Ti at 1.95 to 2.28 Å and 2 Hf at 2.21 to 2.33 Å, where O had 2 Ti at 1.94 to 2.13 Å and 2 Hf at 2.15 to 2.35 Å. Stiff modes rule the phonons' mean energy, so the Huang–Rhys factor is a lower bound. The electron is taken from its band's edge, though by this method it first traps itself in this crystal, by 0.55 eV, which would lower the zero-phonon line by as much. In our tests in GaN, this method's emission peaks were 0.15 to 0.9 eV too low.", "N₂ and O₂ are taken as no richer than at 1000 K and 1 bar, and all else is at 0 K. With the Fermi level near enough to the valence-band top, or less than 0.37 eV below the conduction-band bottom, its energy is below zero, so it would form until it had pushed the Fermi level back.", "With two or more holes, this defect may have a lower structure than the search found, since the atoms around it can then bond or move in more ways than were tried. So the values that this is likeliest to change aren't given, and the others are for the structures that were found."]}, "run_times": {"this_property": ["Our DFT code, r²SCAN single point, 7 runs: from 10 s (12 atoms, 90 k-points) to 68 s (96 atoms, 1 k-point, spin-polarised) on 4 vCPUs, summing to 4.6 min.", "Our DFT code, HSE06 single point with band energies (12 atoms, 40 k-points, bands at 5 k-points): 46 s on 16 vCPUs (AMD EPYC).", "Our DFT code, r²SCAN single point with band energies (12 atoms, 160 k-points, bands at 4 k-points): 12 s on 4 vCPUs (AMD EPYC).", "Our DFT code, r²SCAN DFPT Γ-point phonons, permittivity and Born charges with their ground state (12 atoms, 90 k-points, further k-points of its own for the field's response): 23 s on 16 vCPUs (AMD EPYC).", "pydefect, finite-size charge corrections, 20 runs: 2 to 3 s each on 4 vCPUs, summing to 52 s.", "Its runs, timed or not, include those on the perfect crystal, and any on an element, but not those behind its hull of competing phases."]}}